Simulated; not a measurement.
{"formula": "Na2MgNiF6", "space_group": "P2_1/c", "property": "altermagnetism and spin splitting", "method": {"name": "r²SCAN+U (U = 2.4 eV on Ni)", "program": "dft", "known_error": "Its classing of a given order agreed with a second analysis for all 137 antiferromagnets in our tests, and r²SCAN overstated the largest splitting by 40% in the one metal that we set against photoemission (Yang et al., arXiv:2405.12575)."}, "notes": ["These values belong to the calculated collinear order, which may well not be the real one, and another order would have others.", "The remaining notes are on the crystal's structure and ground state.", "In our tests on five chlorides and bromides, the gap in r²SCAN with a U was up to 1.5 eV too narrow. We have tested no fluoride, whose gap may be several eV too narrow.", "r²SCAN+U can choose the wrong magnetic order, or give one to a crystal that really has none."], "caution": "The crystal's structure or ground state is in some doubt; see the notes after the results.", "structure": {"cell": {"a": 5.326, "b": 5.509, "c": 9.303, "beta": 124.8}, "sites": [["Na", "4e", 0.2658, 0.0565, 0.75], ["Mg", "2a", 0, 0, 0], ["Ni", "2d", 0.5, 0, 0.5], ["F", "4e", 0.148, 0.0333, 0.2482], ["F", "4e", 0.2493, 0.7042, 0.0526], ["F", "4e", 0.3511, 0.2003, 0.052]], "relaxed_in": "r²SCAN+U (U = 2.4 eV on Ni)", "starting_structure": "a calculated one from the Alexandria database"}, "values": {"is_altermagnet": true, "largest_spin_moment_within_a_sphere_μB": 1.76, "wave_type": "d", "mean_splitting_in_the_top_1_eV_of_filled_states_eV": 0.005, "mean_splitting_in_the_bottom_1_eV_of_empty_states_eV": 0.001, "largest_splitting_in_those_filled_states_eV": 0.035, "is_clearly_below_other_sorts_of_order": false, "best_other_order_less_best_altermagnet_meV_per_magnetic_atom": 0.0}, "ground_state": {"method": "r²SCAN+U", "program": "dft", "energy_above_hull_meV_per_atom": 3, "magnetic_order": "antiferromagnetic", "kind_of_order_is_decided_in_this_method": false}, "notes_on_the_results": {"notes": ["In the calculated order, spins are parallel out to 5.33 Å, and opposed in all of the Ni–Ni pairs at 5.41 Å and in none at 5.51 Å. The real crystal's pattern can be another.", "It is an altermagnet, of d-wave type. No translation or inversion takes one spin's atoms to the other's, but a twofold screw rotation does. So the two spins' bands are split, with a sign that changes across two surfaces through Γ. Of the orders that were searched, the best that isn't an altermagnet lies within 0.5 meV per Ni of it, which is too close to rank. That compares the best order of each sort on the structure and k-points of the search's rougher runs, and so leaves out what each gains by relaxing. The two oppose about the same shares of the near pairs of spins, so a list of orders by those shares may show them as one. An order that alternates from cell to cell is no altermagnet. For each of the 7 distinct ways to double the cell, the one that is most like this order was also run, with no atom moved from this order's own relaxed structure. The lowest of those, which alternates across the (1 1 −1) planes, lies within 0.5 meV per Ni of it, which is too close to rank. The energy that is given for the best other order counts the lowest of the doubled cells too.", "The splittings leave out spin–orbit coupling, and are between each band and the same band of the other spin at its k-point. A mean splitting is over a mesh of 1,009 k-points that is skewed to keep off the planes where symmetry allows no splitting. The largest splitting found in the top 1 eV of the filled states is 0.035 eV, between −0.94 and −0.91 eV from the valence top, at a point near k = (0.32, 0.19, −0.43). Bands are paired in order of energy, which understates a splitting where they cross. Here k is in the reciprocal axes of the conventional cell.", "The remaining notes are on the crystal's structure and ground state.", "The magnetic order is undecided, since the lowest states are too close to rank with confidence.", "The gap depends on the order: in r²SCAN+U and on the same k-points, another state, with a net moment of 2.0 μB per formula unit, has a gap that is 0.08 eV narrower."]}, "run_times": {"this_property": ["r²SCAN+U single point with band energies, 2 runs (20 atoms, 200 k-points, bands at 252 k-points, spin-polarised): 47 to 62 s each on 16 vCPUs (Intel Xeon).", "r²SCAN+U single point, 8 runs (spin-polarised): from 21 s (20 atoms, 96 k-points) to 49 s (40 atoms, 48 k-points) on 16 vCPUs (Intel Xeon), summing to 4.5 min.", "Together these used 1.7 vCPU-hours."]}}